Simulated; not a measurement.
{"formula": "NdNiGa", "space_group": "Pnma", "property": "electron–phonon coupling and superconductivity", "method": {"name": "Harmonic phonons and their coupling to the electrons by linear response in r²SCAN, without spin–orbit coupling, and then the isotropic Eliashberg equations, with an assumed μ* of 0.13, the conventional value (arXiv:cond-mat/9604124), which we take at the phonons' root mean square energy", "program": "our DFT code", "known_error": "In our tests on 39 superconductors it gave 0.3 to 5.5 times the measured transition temperature, and typically 1.3 times, on 20 its λ was typically 1.5 times the value inferred from experiment, and a few metals that hardly superconduct, or don't, got transitions of up to 12 K, but no crystal in those tests has 4f moments."}, "notes": ["The mesh of phonons stands for a supercell 12 Å wide. The electrons' smearing of 0.4 eV, with which the phonons were calculated, can hide a weak charge-density wave. For the sums over the Fermi surface, the phonons and their coupling were interpolated onto a much denser mesh.", "With an eighth of the points on the mesh for the Fermi surface, λ comes out within 1%, and the transition within 0.1 K. The full mesh's density of states is within 3% of the converged one. The phonons' own mesh wasn't refined. At q = (0.5, 0, 0), q = (0.5, 0, 0.5), q = (0.5, 0.5, 0) and q = (0.5, 0.5, 0.5) in the reciprocal axes of the cell that is given, where a distortion would double the primitive cell, the phonons are merely interpolated, so an instability there could be missed.", "The 4f moments of Nd, which would break the pairs and could remove any transition, are left out.", "In our test, V and two compounds of Ni got three to five times their measured transitions, and other crystals that are rich in V, Cr or Ni may too.", "Our own script gets the gap at 0 K, which is Δ and not 2Δ, from the isotropic transition by Mitrović's fit, the coherence length from that gap, and the penetration depth from λ and the plasma energy, as means over directions for a crystal without defects.", "The remaining notes are on the crystal's structure and ground state.", "Nd is calculated as trivalent, with its 4f electrons held in the core, so their moment and levels are left out. Its PAW file is pslibrary's, regenerated with an added f projector that was set by agreement with VASP."], "caution": "Some of these results are doubtful; see the notes after them.", "values": {"electron_phonon_coupling_lambda": 0.52, "lambda_by_the_element_that_moves": {"Nd": 0.22, "Ni": 0.17, "Ga": 0.13}, "three_lowest_branches_share_of_lambda_percent": 22, "most_strongly_coupled_share_of_the_zone_that_gives_half_of_lambda_percent": 45, "superconducting_temperature_without_4f_moments_K": 1.1, "superconducting_temperature_at_other_mu_star_without_4f_moments_K": {"0.10": 1.8, "0.16": 0.58}, "superconducting_temperature_anisotropic_without_4f_moments_K": 1.1, "superconducting_temperature_by_mcmillans_formula_without_4f_moments_K": 1.2, "superconducting_temperature_by_allen_and_dynes_formula_without_4f_moments_K": 1.2, "superconducting_gap_without_4f_moments_meV": 0.16, "gap_spread_without_4f_moments_percent": 44, "london_penetration_depth_without_4f_moments_nm": 89, "coherence_length_without_4f_moments_nm": 260, "sommerfeld_coefficient_with_phonon_enhancement_mJ_per_K2_per_mol_of_formula_units": 6.3, "states_of_both_spins_at_fermi_level_per_eV_per_atom": 0.58, "plasma_energy_eV": 2.7, "root_mean_square_fermi_speed_1e6_m_per_s": 0.31, "coupling_weighted_logarithmic_mean_phonon_energy_meV": 11, "coupling_weighted_root_mean_square_phonon_energy_meV": 14, "lambda_times_mean_square_phonon_energy_meV2": 97, "phonon_energy_below_which_half_of_lambda_lies_meV": 12, "highest_phonon_energy_meV": 26}, "structure": {"cell": {"a": 7.366, "b": 4.533, "c": 6.792}, "sites": [["Nd", "4c", 0.0317, 0.25, 0.183], ["Ni", "4c", 0.351, 0.25, 0.9249], ["Ga", "4c", 0.185, 0.25, 0.6092]], "relaxed_in": "r²SCAN", "starting_structure": "a calculated one from the Materials Project"}, "ground_state": {"method": "r²SCAN", "program": "our DFT code", "energy_above_hull_meV_per_atom": 0, "magnetic_order_without_4f_moments": "none"}, "notes_on_the_results": {"notes": ["The density of states is averaged over much less than 0.1 eV, and a mean over that range differs from it.", "The anisotropic transition temperature is from equations that let the gap vary over the Fermi surface, and follow the density of states away from the Fermi level. At a quarter of that temperature, the middle 90% of the states at the Fermi level have gaps of 0.13 to 0.20 meV, a spread of 44% of their mean."]}, "run_times": {"this_property": ["Our DFT code, r²SCAN single point (12 atoms, 54 k-points): 20 s on 4 vCPUs (Intel Xeon).", "Our DFT code, r²SCAN single point (12 atoms, 400 k-points): 14 s on 16 vCPUs (Intel Xeon).", "Our DFT code, r²SCAN relaxation (12 atoms, 200 k-points, 2 steps): 17 s on 16 vCPUs (Intel Xeon).", "Our DFT code, r²SCAN DFPT electron–phonon coupling with its ground state, Boltzmann resistivity and Eliashberg equations (12 atoms, 216 k-points, 8-point q-mesh, 4,096-point fine k- and q-mesh): 84 min on 60 vCPUs (Intel Xeon).", "Together these used 84 vCPU-hours."]}}